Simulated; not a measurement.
{"step": "Ta(C2H4)F4* → TaF4* + C2H4*", "face": "Al₃Ta(110)", "about": "Part of a network of reactions for the thermal atomic layer deposition of Al3Ta on itself. The slab was cut from the crystal at rev-vdW-DF2's lattice (a = 3.846, c = 8.550 Å), and is 8.1 Å thick, with its lowest 57% of atoms held and Al outermost. In rev-vdW-DF2 it had the lowest surface energy of 23 endings of 9 low-index faces that aren't polar, each in its smallest cell, at chemical potentials midway between those of the film's equilibria with its two neighbouring solids. In rev-vdW-DF2's tests of this slab with Cl, CO and an adatom, a finer k-mesh than the energies' moved an energy of adsorption by up to 0.01 eV (0.7%), a wider cell (where the site was the same) by 0.01 eV (0.6%), and more held layers by 0.04 eV (2.3%), where the percentages are of those energies' mean size.", "method": "Plane-wave PAW DFT in our DFT code. rev-vdW-DF2 made the structures and vibrations, from starts that learned potentials proposed, and r²SCAN+rVV10, optB88-vdW and RPBE are single points on those structures. optB88-vdW is close kin to rev-vdW-DF2, so their agreement shows little, and RPBE has no dispersion, so it binds large fragments too weakly. A star marks what is adsorbed. Each fragment is alone in its cell on a clean face, where a film that grows is crowded and rough. Energies are electronic, with no zero-point energy unless they say so. The slab is Al66Ta18, with its lowest 48 atoms held, in a cell of 1.40 nm² by 27.5 Å, with a dipole correction. Its k-mesh is 2×2 shifted for structures and 3×3 for energies, which are extrapolated from a Gaussian smearing of 0.2 eV. Each energy had a search for lower electronic states. rev-vdW-DF2's also tested for a magnet, and the other methods have spin only where it found one. Wavenumbers are with the slab held still, so by the reduced mass the stretch of a bond to one of its atoms is too low, by up to about half where that atom is much the lighter. Reactants and products are each at their lowest found, and apart, from runs that aren't among those timed here. Atoms count as bonded within 1.22 times the sum of their covalent radii plus 0.1 Å, and hollows of different stacking aren't told apart.", "search": "The learned potential PET-MAD began 32 scans, and refined the lowest, which it also tried at 24 other places. Another learned potential climbed from 32 copies of the lowest tops. DFT tried 2 of the lowest paths, and a lower one may exist. Moves between sites and conformers are taken to be faster than the step. One calculator jumped between all these structures, which is the likely cause of any warning on its trajectory's energy.", "known_errors": ["Against 15 barriers of small molecules on Ru, Rh, Ir and NiAl, derived from measurements (three are those of functionals that match molecular beams, one of them RPBE), the mean absolute error was 0.41 eV (46% of the mean size) in rev-vdW-DF2, 0.50 (55%) in r²SCAN+rVV10, 0.35 (39%) in optB88-vdW and 0.16 (18%) in RPBE. On average rev-vdW-DF2 put the 7 from the gas 0.56 eV (77%) too low, the 5 splittings on the surface 0.29 eV (31%) too low and the 3 recombinations 0.28 eV (22%) too high. In rev-vdW-DF2, 29 differences between them of over 0.2 eV (0.87 on average) were 58% off, and 86% had the right sign. So rev-vdW-DF2 missed our pass mark (0.2 eV and 25%, with differences under 50% off and 85% right in sign). RPBE met it. Trends between faces are barely tested. No measured case had a halogen, a precursor or a large ligand, or was on Mo or a silicide.", "In all 26 whole reactions that were checked against tabulated enthalpies (of metal halides, carbonyls and RuO₄), all four methods put the way from the gaseous precursor to the film too far uphill, by a mean 1.6 to 1.9 eV a molecule (47% to 57% of the mean size). Their spread doesn't show this error, and how it's shared among the steps is unknown.", "A random 162 steps were searched again on PET-MAD alone, about three times as hard and from another seed. In rev-vdW-DF2 its top was over 0.1 eV lower (about 14% of a typical barrier) in 24, and that much higher in 11. Only 10 of the lower ones were converged saddles that lead to the products, and those were at most 0.5 eV lower.", "As a test of the program alone, VASP made r²SCAN+rVV10 single points on the same structures for 1099 steps of smaller fragments without spin. Its barriers differed from our DFT code's by a mean 0.004 eV (0.6% of their mean size), and by at most 0.03."], "outcome": "The top is a saddle that was converged on DFT's forces, with a negative curvature along its mode. DFT relaxations from its two sides gave the structures before and after it. Those could stop at 0.05 eV/Å, so either may be a shelf and no true minimum.", "top_above_the_reactants_eV": {"rev-vdW-DF2": 0.91, "r²SCAN+rVV10": 0.9, "optB88-vdW": 0.85, "RPBE": 0.8, "range": "0.11 eV, 13% of their mean size (0.06 eV without RPBE)"}, "reaction_energy_eV": {"rev-vdW-DF2": 0.4, "r²SCAN+rVV10": 0.67, "optB88-vdW": 0.36, "RPBE": 0.33, "range": "0.34 eV, 77% of their mean size (0.31 eV without RPBE)", "signs": "agree"}, "rates": {"about": "By transition-state theory, at kT/h over the highest in free energy of the top and the two sides, with no tunnelling, diffusion or count of equivalent paths. Where two fragments meet, a constant is per site, and is to be multiplied by both coverages. The adsorbate's atoms vibrate harmonically on a rigid slab, with imaginary modes and those under 50 cm⁻¹ raised to that, which understates the entropy of what is loosely bound.", "°C": [200, 300, 400], "forward": {"rev-vdW-DF2_zero_point_change_to_the_top_eV": -0.01, "rev-vdW-DF2_prefactor_over_the_top_at_300_°C_per_s": "8.8e+13", "log10_rate_constant_per_s": {"rev-vdW-DF2": [4.2, 6.0, 7.2], "r²SCAN+rVV10": [4.4, 6.1, 7.4], "optB88-vdW": [4.9, 6.6, 7.7], "RPBE": [5.4, 6.9, 8.0], "range": [1.2, 0.9, 0.8], "range_without_RPBE": [0.7, 0.6, 0.5]}}, "backward": {"rev-vdW-DF2_zero_point_change_to_the_top_eV": 0.03, "rev-vdW-DF2_prefactor_over_the_top_at_300_°C_per_s": "1.3e+13", "log10_rate_constant_per_s": {"rev-vdW-DF2": [7.3, 8.3, 9.1], "r²SCAN+rVV10": [10.3, 10.8, 11.2], "optB88-vdW": [7.5, 8.5, 9.2], "RPBE": [7.6, 8.6, 9.3], "range": [3.0, 2.5, 2.1], "range_without_RPBE": [3.0, 2.5, 2.1]}}}, "in_rev-vdW-DF2": {"apart": {"Ta(C2H4)F4*": "Ta to 4 Al and 1 Ta; C to 1 Al; F to 1 Al (×3)", "TaF4*": "Ta to 4 Al and 1 Ta; F to 1 Al (×4)", "C2H4*": "C to 1 Al (×2)"}, "along_the_path": {"before": {"eV_against_the_top_on_the_structures_mesh": -0.3, "parting_Ta1–C5_Å": 2.21, "bonded": "Ta to 4 Al and 1 Ta; F to 1 Al (×4)"}, "top": {"eV_against_the_top_on_the_structures_mesh": 0.0, "parting_Ta1–C5_Å": 2.59, "bonded": "Ta to 4 Al and 1 Ta; F to 1 Al (×4)"}, "after": {"eV_against_the_top_on_the_structures_mesh": -0.15, "parting_Ta1–C5_Å": 3.2, "bonded": "Ta to 4 Al and 1 Ta; F to 1 Al (×4)"}}, "at_the_top": {"bonds_to_the_slab_Å": {"Ta1–Ta(s)": [2.71], "Ta1–Al(s)": [2.97, 2.97, 2.99, 2.99], "F8–Al(s)": [1.85], "F9–Al(s)": [1.85], "F10–Al(s)": [1.92], "F11–Al(s)": [1.92]}, "own_bonds_Å": {"Ta1–C5": 2.59, "C2–C5": 1.36, "Ta1–F8": 2.1, "Ta1–F9": 2.1, "Ta1–F10": 2.07, "Ta1–F11": 2.07}, "bader_charge_e": -1.92, "bader_charges_e": {"Ta1": 1.52, "C2": -0.08, "C5": -0.17, "F8": -0.86, "F9": -0.86, "F10": -0.83, "F11": -0.83}, "work_function_eV": {"clean": 4.01, "with_it": 3.83}, "d_band_centre_of_the_bonded_atoms_when_clean_eV": 0.47, "moment_of_the_cell_μB": 0.66, "largest_move_of_a_slab_atom_Å": 0.12, "wavenumbers_cm-1": "109i 53 72 82 86 97 124 137 162 217 223 228 282 290 349 354 394 399 407 420 427 802 891 915 978 1199 1287 1421 1550 3029 3063 3112 3155", "structure_Å": "Ta1 0.00 0.00 1.52; C2 1.45 0.00 3.97; H3 2.02 0.93 3.93; H4 2.02 -0.93 3.93; C5 0.10 0.00 4.11; H6 -0.45 -0.93 4.26; H7 -0.45 0.93 4.26; F8 1.07 -1.79 1.82; F9 1.07 1.79 1.82; F10 -1.45 -1.43 1.87; F11 -1.45 1.44 1.87; Ta(s) -0.09 0.00 -1.19; Al(s) -1.55 2.11 0.08; Al(s) 1.32 -2.20 0.03; Al(s) 1.33 2.20 0.03; Al(s) -1.55 -2.12 0.08"}}, "run_times": ["a search for a fragment's poses with the learned potential PET-MAD (95 atoms): 1,496 s on 16 vCPUs (Intel Xeon).", "a search for a step's saddles with the learned potential PET-MAD (95 atoms): 1,375 s on 16 vCPUs (Intel Xeon).", "rev-vdW-DF2 search for a saddle and its ends in our DFT code, with the learned potential PET-MAD choosing the steps, 2 runs (95 atoms): 1,033 to 2,428 s each on 16 vCPUs (Intel Xeon).", "rev-vdW-DF2 relaxation of a slab in our DFT code (84 atoms): 35 s on 16 vCPUs (AMD EPYC).", "rev-vdW-DF2 single point on a slab in our DFT code, with a search for lower electronic states, 3 runs (84 to 95 atoms): 17 to 671 s each on 16 vCPUs (AMD EPYC, Intel Xeon).", "r²SCAN+rVV10 single point on a slab in our DFT code, with a search for lower electronic states, 2 runs (84 to 95 atoms): 101 to 984 s each on 16 vCPUs (AMD EPYC, Intel Xeon).", "optB88-vdW single point on a slab in our DFT code, with a search for lower electronic states, 2 runs (84 to 95 atoms): 38 to 189 s each on 16 vCPUs (AMD EPYC).", "RPBE single point on a slab in our DFT code, with a search for lower electronic states, 2 runs (84 to 95 atoms): 43 to 317 s each on 16 vCPUs (AMD EPYC, Intel Xeon).", "searches for saddles and their ends with a learned potential, and not DFT (95 atoms): 34 s on one shared H100.", "rev-vdW-DF2 force constants of an adsorbate by finite differences in our DFT code, 2 runs (95 atoms): 702 to 1,351 s each on 16 vCPUs (Intel Xeon)."]}